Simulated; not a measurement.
{"formula": "InTi3Se6", "space_group": "R-3", "property": "phonon-limited electrical resistivity", "method": {"name": "Harmonic phonons and their coupling to the electrons by linear response in r²SCAN, without spin–orbit coupling, and then the Boltzmann equation, whose result our own script scales to the converged plasma energy", "program": "dft", "known_error": "In our tests it gave 0.35 to 1.6 times the measured resistivities of 37 compounds, and typically 0.85 times."}, "notes": ["The mesh of phonons stands for a supercell 12 Å wide. The electrons' smearing of 0.4 eV, with which the phonons were calculated, can hide a weak charge-density wave. For the sums over the Fermi surface, the phonons and their coupling were interpolated onto a much denser mesh.", "The resistivity that is given without an axis is the inverse of the conductivity's mean over directions, the mean free path is a mean too, and the plasma energy a root mean square.", "The wire is a square one along the best of three directions at right angles, whose walls scatter every electron diffusely. Wires in other directions may differ: in our two tests on cubic metals, they gave up to 7% more in NiAl, and about twice as much in ReO₃.", "In our tests on 20 superconductors, λ in r²SCAN was typically 1.5 times the value inferred from experiment."], "structure": {"cell": {"a": 6.165, "c": 23.249}, "sites": [["In", "3a", 0, 0, 0], ["Ti", "3b", 0, 0, 0.5], ["Ti", "6c", 0, 0, 0.1678], ["Se", "18f", 0.0004, 0.3326, 0.4341]], "relaxed_in": "r²SCAN+rVV10", "starting_structure": "a calculated one from the Open Quantum Materials Database"}, "values": {"resistivity_300K_microohm_cm": 130, "resistivity_by_axis_300K_microohm_cm": {"a": 89, "c": 940}, "resistivity_rise_300K_percent_per_K": 0.36, "resistivity_77K_microohm_cm": 22, "resistivity_of_8nm_wire_along_best_of_three_axes_300K_microohm_cm": 110, "current_weighted_mean_free_path_300K_nm": 3.0, "drude_lifetime_300K_fs": 8.5, "electronic_thermal_conductivity_by_wiedemann_franz_300K_W_per_m_K": 5.8, "plasma_energy_eV": 2.1, "plasma_energy_by_axis_eV": {"a": 2.6, "c": 0.66}, "root_mean_square_fermi_speed_1e6_m_per_s": 0.33, "states_of_both_spins_at_fermi_level_per_eV_per_atom": 0.43, "electron_phonon_coupling_lambda": 0.35, "transport_electron_phonon_coupling": 0.54, "phonon_energy_below_which_half_of_the_transport_coupling_lies_meV": 16, "phonon_energy_below_which_half_of_the_resistivity_at_77K_lies_meV": 10}, "ground_state": {"method": "r²SCAN+rVV10", "program": "dft", "energy_above_hull_meV_per_atom": 52, "magnetic_order": "none"}, "notes_on_the_results": {"notes": ["The values aren't for the structure given, but for the one to which it relaxes again in r²SCAN without dispersion forces, where its volume is 3.5% larger.", "In μΩ cm, the resistivity is 1207 times the transport coupling, λ_tr, over the square of the plasma energy in eV, times 0.97 for how fully 300 K excites the phonons, and times 0.91 for the rest: the current favours the states that scatter least, and the bands change within kT of the Fermi level. The rise with temperature and the value at 77 K are by Ziman's formula, which at 77 K lay 10 to 80% above the full Boltzmann equation in our tests.", "The mean free path isn't scaled to the converged plasma energy, and its convergence with the mesh for the Fermi surface wasn't checked. With an eighth of the points on the mesh for the Fermi surface, the resistivity comes out 2% lower, and changes by up to 3% along single directions, and the wire's differs by 2%. The density of states on the mesh for the Fermi surface is 3% above the converged one, so λ is probably about as much too high. The figure that is given for the states at the Fermi level is the converged one, and not the mesh's. The phonons' own mesh wasn't refined."]}, "run_times": {"this_property": ["r²SCAN single point (10 atoms, 49 k-points): 7 s on 4 vCPUs (Intel Xeon).", "r²SCAN relaxation, 2 runs (10 atoms): 14 s (196 k-points, 6 steps) and 19 s (320 k-points, 2 steps) on 16 vCPUs (Intel Xeon).", "r²SCAN DFPT electron–phonon coupling with its ground state, Boltzmann resistivity and Eliashberg equations (10 atoms, 6×6×6 k-mesh, 2×2×2 q-mesh, 14×14×14 fine k- and q-mesh): 31 min on 60 vCPUs (Intel Xeon).", "Together these used 32 vCPU-hours."]}}